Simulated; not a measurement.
{"formula": "La4Ti3O8S4", "space_group": "C2", "property": "relaxed structure and formation energy", "method": {"name": "r²SCAN", "program": "dft", "known_error": "On oxides and halides in our tests, it missed measured formation enthalpies by 0.07 eV per atom and volumes by 1% on average. Its competing phases and elements may have used any of our builds. Put on one zero, their energies agreed within 0.13 meV per atom in nine of ten, but about one magnetic run in fifty ended in another state."}, "notes": ["DFT took every step of the relaxation. No distortion of lower symmetry was looked for, except any that an order of spins or orbitals brings, so the crystal may be unstable against one.", "The hull is built from a list of measured and predicted phases of these elements, in the same method. Most of those were relaxed by a learned potential and then loosely by DFT, which in a few left the potential's cell as it was.", "In our tests the cohesive energies of 22 transition metals missed by 0.4 eV per atom on average, and a compound carries its elements' errors in proportion.", "A label such as La1 counts that element's sites, in the structure's order.", "Our list of phases has no other structure of this formula, so none was compared.", "The relaxed crystal is itself among the listed phases, one from the Materials Project.", "The gap in r²SCAN is typically 20 to 30% too narrow, by our tests."], "structure": {"cell": {"a": 18.589, "b": 3.938, "c": 17.874, "beta": 110.3}, "sites": [["La", "4c", 0.0503, 0.0049, 0.1843], ["La", "4c", 0.1341, 0.991, 0.4388], ["La", "4c", 0.1876, 0, 0.6771], ["La", "4c", 0.2031, 0.4877, 0.0707], ["Ti", "2a", 0, 0.5832, 0], ["Ti", "2b", 0, 0.3107, 0.5], ["Ti", "4c", 0.0099, 0.5327, 0.6884], ["Ti", "4c", 0.1493, 0.4608, 0.8277], ["O", "4c", 0.0054, 0.988, 0.3106], ["O", "4c", 0.0407, 0.4856, 0.4244], ["O", "4c", 0.0433, 0.4871, 0.8064], ["O", "4c", 0.0651, 0.4962, 0.103], ["O", "4c", 0.075, 0.0282, 0.5507], ["O", "4c", 0.1141, 0.5008, 0.7036], ["O", "4c", 0.1644, 0.0006, 0.8212], ["O", "4c", 0.2154, 0.4905, 0.9343], ["S", "4c", 0.0798, 0.9839, 0.9714], ["S", "4c", 0.1312, 0.4943, 0.3101], ["S", "4c", 0.2123, 0.503, 0.5647], ["S", "4c", 0.2166, 0.9957, 0.1989]], "relaxed_in": "r²SCAN", "before_relaxation": {"source": "a calculated one from the Materials Project", "space_group": "C2", "cell": {"a": 18.647, "b": 3.895, "c": 18.023, "beta": 110.06}, "sites": [["La", "4c", 0.0502, 0, 0.1844], ["La", "4c", 0.1345, 0.9923, 0.4374], ["La", "4c", 0.1889, 0.0014, 0.6769], ["La", "4c", 0.2026, 0.5, 0.071], ["Ti", "2a", 0, 0.5001, 0], ["Ti", "2b", 0, 0.3164, 0.5], ["Ti", "4c", 0.0101, 0.5063, 0.6885], ["Ti", "4c", 0.1501, 0.4998, 0.8288], ["O", "4c", 0.0065, 0.9955, 0.3094], ["O", "4c", 0.0426, 0.4898, 0.4244], ["O", "4c", 0.0432, 0.4986, 0.8071], ["O", "4c", 0.0674, 0.5, 0.1049], ["O", "4c", 0.0744, 0.0268, 0.5516], ["O", "4c", 0.114, 0.5011, 0.7025], ["O", "4c", 0.1649, 0.0001, 0.8218], ["O", "4c", 0.2154, 0.5001, 0.9351], ["S", "4c", 0.0771, 1, 0.9717], ["S", "4c", 0.1335, 0.4988, 0.3095], ["S", "4c", 0.2115, 0.5031, 0.5642], ["S", "4c", 0.2166, 0.9999, 0.1982]]}}, "values": {"formation_energy_eV_per_atom": -3.171, "energy_above_hull_meV_per_atom": 0, "cohesive_energy_eV_per_atom": 6.56, "band_gap_eV": 1.57, "gap_is_direct": false, "least_direct_gap_eV": 1.6, "density_g_per_cm3": 5.17, "volume_Å3_per_atom": 16.15, "magnetic_order": "none", "dimensions_of_bonding": 3, "is_polar": true, "nearest_neighbours_Å": {"Ti–O": 1.77, "Ti–S": 2.34, "La–O": 2.49, "La–S": 2.88}, "neighbours": {"La1": "5 O at 2.49 to 2.72 Å and 4 S at 2.95 to 3.01 Å", "La2": "4 O at 2.56 to 2.68 Å and 5 S at 2.88 to 3.02 Å", "La3": "4 O at 2.49 to 2.76 Å and 5 S at 2.95 to 3.30 Å", "La4": "5 O at 2.50 to 2.82 Å and 4 S at 2.94 to 3.08 Å", "Ti1": "2 O at 1.85 Å (159° apart) and 4 S (2 at 2.34 and 2 at 2.92 Å) [TiO₂S₄ octahedron, uneven bonds, angles 72 to 99°]", "Ti2": "4 O (2 at 1.77 and 2 at 1.89 Å) [TiO₄, with angles of 99, 102, 108 and 137°]", "Ti3 and Ti4": "5 O at 1.82 to 2.16 Å and 1 S at 2.64 to 2.70 Å [TiO₅S octahedron, uneven bonds, angles 77 to 118°]", "O1 and O7": "2 Ti (1 at 1.82 to 1.84 and 1 at 2.15 to 2.16 Å) (160 to 163° apart) and 2 La at 2.55 to 2.76 Å", "O2": "2 Ti at 1.89 and 1.92 Å (128° apart) and 2 La at 2.56 and 2.59 Å", "O3": "2 Ti at 1.88 and 1.99 Å (98° apart) and 2 La at 2.62 and 2.72 Å", "O4 and O8": "1 Ti at 1.85 to 1.88 Å and 3 La at 2.49 to 2.82 Å", "O5": "1 Ti at 1.77 Å and 2 La at 2.49 and 2.60 Å", "O6": "2 Ti at 1.86 and 2.09 Å (95° apart) and 2 La at 2.53 and 2.54 Å", "S1": "2 Ti at 2.34 and 2.92 Å and 3 La (1 at 2.99, 1 at 3.07 and 1 at 3.08 Å)", "S2 and S4": "1 Ti at 2.64 to 2.70 Å and 5 La at 2.94 to 3.30 Å", "S3": "5 La at 2.88 to 2.99 Å"}, "shortest_distances_of_other_pairs_Å": {"Ti–Ti": 2.92, "La–Ti": 3.29, "La–La": 3.94}, "lowest_mixture_of_other_formulas": [{"formula": "La2Ti4O11", "space_group": "C2/c", "share_of_atoms": 0.511, "formation_energy_eV_per_atom": -3.536, "structure_is_by_analogy": true}, {"formula": "La10OS14", "space_group": "I4_1/acd", "share_of_atoms": 0.376, "formation_energy_eV_per_atom": -2.622, "structure_is_from": "the Materials Project"}, {"formula": "TiO2", "space_group": "I4_1/amd", "share_of_atoms": 0.113, "formation_energy_eV_per_atom": -3.326, "structure_is_from": "the Materials Project"}], "energy_above_that_mixture_meV_per_atom": -2}, "notes_on_the_results": {"notes": ["Through its 4 to 5 O and 4 to 5 S, each La shares faces with 3 to 4 La and 2 to 3 Ti, edges with 4 La and 0 to 2 Ti, and corners with 4 La and 1 to 4 Ti. Through its 2 to 5 O and 0 to 4 S, each Ti shares faces with 0 to 4 La, edges with 0 to 4 La and 0 to 2 Ti, and corners with 3 to 4 La and 0 to 3 Ti (Ti–O–Ti 128 to 163°).", "The formation energy is relative to double hcp La, ω-Ti (lower in r²SCAN than its usual form), O₂ molecules and orthorhombic S₈.", "The TiO₂ in the mixture lies 14 meV per atom below its usual form, which is in space group P4_2/mnm (COD 9001681).", "No moments survive from a start with parallel spins.", "The band gap is indirect, from Γ to the zone-boundary point k = (1, 0, −0.5). The least direct gap lies at Γ. Here k is in the reciprocal axes of the conventional cell."]}, "run_times": {"relaxation_and_ground_state": ["The learned potential PET-MAD, first guess at the structure, which DFT may not use (38 atoms): 22 s on 4 vCPUs (AMD EPYC).", "r²SCAN single point, 3 runs (38 atoms): from 73 s to 3.9 min (both of those: 24 k-points, spin-polarised) on 4 vCPUs, summing to 6.8 min.", "r²SCAN single point, 2 runs (38 atoms, 80 k-points): 85 s each on 16 vCPUs (Intel Xeon).", "r²SCAN relaxation, 3 runs (38 atoms): from 30 s (24 k-points, 7 steps) to 89 s (40 k-points, 10 steps) on 16 vCPUs (AMD EPYC), summing to 2.5 min.", "r²SCAN single point with band energies, 3 runs (38 atoms, 24 k-points): from 21 s (bands at 10 k-points) to 42 s (bands at 50 k-points) on 16 vCPUs (AMD EPYC), summing to 90 s.", "Together these used 2.3 vCPU-hours."]}}